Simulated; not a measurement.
{"formula": "SrHfO3", "space_group": "Pnma", "property": "point defect", "of": {"defect": "La on Sr's site"}, "method": {"name": "r²SCAN supercell at one k-point, searched from several starting structures in PBEsol, corrected for its size, and set against HSE06's band edges, with the energies of the states that are stable or nearly so from a larger supercell of 200 atoms", "program": "VASP 6.6.1, with our DFT code for the band edges and the permittivity, and pydefect 0.10.1 for the correction", "known_error": "Twenty donors' levels were 0.15 eV from measured ones on average, but the seven deeper than 0.1 eV were 0.4 off and the worst 1.4; formation energies were 0.5 eV off for Schottky and Frenkel pairs, nearly all in halides, and a like calculation of neutral oxygen vacancies was 0.8 eV off; those tests had no larger supercell."}, "notes": ["Charges from +1 to −1 were calculated, in a supercell of 80 atoms whose images lie 11.5 Å apart. There, at one mean-value k-point, away from Γ, VASP relaxed 15 defect structures with PBEsol, and then, with r²SCAN, the best at each charge that the defect held. A relaxation stops, often at its first step in the second functional, once it is predicted to gain under 4 meV more in the first or 8 meV in the second, and that gain is counted. One that runs out of steps may have up to 50 meV left. The size correction (after Kumagai and Oba) uses a static permittivity of 27 to 31 by axis.", "The remaining notes are on the crystal's structure and ground state.", "The gap in r²SCAN is typically 20 to 30% too narrow, by our tests.", "With spin–orbit coupling a gap in r²SCAN is usually too narrow, so it needn't be nearer the real one than the gap without."], "caution": "Some of these results are doubtful; see the notes after them.", "structure": {"cell": {"a": 5.798, "b": 8.164, "c": 5.768}, "sites": [["Sr", "4c", 0.0264, 0.25, 0.4943], ["Hf", "4a", 0, 0, 0], ["O", "4c", 0.4849, 0.25, 0.5694], ["O", "8d", 0.2176, 0.5365, 0.7175]], "relaxed_in": "r²SCAN", "starting_structure": "a calculated one from the Materials Project"}, "values": {"host_band_gap_eV": 5.86, "stable_charges": [1, 0], "further_charges_may_be_stable": true, "transition_levels": [{"charges": "+1/0", "above_valence_band_eV": null, "below_conduction_band_eV": null}], "formation_energy_with_fermi_level_at_valence_band_top_eV": {"+1": -4.7, "0": null}, "formation_energy_with_fermi_level_in_mid_gap_eV": -1.77, "growth_for_these_energies": {"favours_the_defect": "most", "chemical_potentials_from_elements_at_0_K_eV": {"La": -0.25, "Sr": -0.33}, "in_equilibrium_with": ["solid Hf₆O (structure by analogy)", "solid La₂O₃ from the Materials Project", "solid La₂Hf₂O₇ from the Materials Project"]}, "unpaired_electrons": {"+1": 0, "0": 1}}, "ground_state": {"method": "r²SCAN", "program": "our DFT code", "energy_above_hull_meV_per_atom": 0, "magnetic_order": "none"}, "notes_on_the_results": {"notes": ["Aligned by the mean electrostatic potential, HSE06's valence-band top lies 0.72 eV below r²SCAN's, and its conduction-band bottom 0.36 eV above r²SCAN's, whose gap is 4.77 eV with the supercell's settings. These values leave out spin–orbit coupling, which narrows the ground state's gap by 0.11 eV. Unless it is said below, a deep level stays put while those edges move, so its depth changes by that edge's shift.", "With r²SCAN, VASP also relaxed the states that are stable or nearly so in a larger supercell, of 200 atoms whose images lie 15.3 Å apart, and corrected them likewise. That changed their energies by −0.02 eV at +1 and +0.03 eV at 0 with the electron trapped. The results include those changes, while the structures, the relaxation that follows a capture and any other state's energy are the first cell's. Counting from the valence-band top, the first cell alone gave (+1/0) at 5.11 eV. Not all of that is settled.", "It isn't known whether the defect can turn negative.", "At a charge of +1, it has 8 O at 2.45 to 2.84 Å, where Sr had 8 O at 2.53 to 2.89 Å. At a charge of 0 the defect has the localised electron. 91% of its orbital is on one La. The La's 12 bonds to O, of 2.45 to 3.37 Å, change by between −0.04 and +0.15 Å.", "The following capture's numbers are only for information, and aren't settled, since the energy of one of its two charges isn't. At a charge of 0 the defect can capture a hole from the valence-band top, which frees 5.17 eV. The atoms then move, by 1.7 amu^½ Å in mass-weighted distance, and give 0.97 eV to phonons, so the emission peaks at 4.19 eV. Of that relaxation, 0.41 eV is the correction for the cell's size, mostly for the ions' polarisation beyond it. The motion and its forces are only those within the cell. By the forces that set off that motion, the phonons' mean energy is 54 meV, and so the Huang–Rhys factor is 18. That makes the band 0.54 eV wide at half its height in the cold, and 0.61 eV at 300 K. The two states' parabolas cross 4.5 eV up, which is the classical barrier to capture without light. Any error in HSE06's gap passes into these energies.", "Where La has a partly filled d or f shell, its levels are less sure, since r²SCAN misplaces such a shell. At a charge of −1 the extra electrons spread widely from each of the search's usual starting structures that settled in PBEsol, whose conduction band lies too low. So four distorted starting structures were relaxed again at a k-point where that band lies 0.26 eV higher. None gave a settled structure with those electrons localised in the gap. A DX centre isn't ruled out.", "At a charge of 0 the electron settles on La, whose empty 4f levels r²SCAN puts too low, so that charge's energy and levels aren't settled.", "These numbers aren't settled, and are only for information. With the Fermi level at the valence-band top, the formation energy came out at 0.46 eV at a charge of 0. A localised carrier's energy is from an orbital of the distorted cell without it, and moves with its band edge from r²SCAN to HSE06. Counted from the valence-band top, the runs put the level (+1/0) at 5.17 eV.", "O₂ is taken as no richer than at 1000 K and 1 bar, and all else is at 0 K. With the Fermi level less than 4.70 eV above the valence-band top its energy is below zero, so it would form until it had pushed the Fermi level back.", "Only the nearest neighbours are listed, so longer bonds may be left out. HSE06 often makes so wide a gap too narrow, by a few tenths of an eV or, in the widest, by over 2 eV, so levels may lie further from one edge or both than is given, and one just inside the true gap may be missed. The edges' error also passes into the formation energies of charged states, and of those with a shallow or localised carrier."]}, "run_times": {"this_property": ["Our DFT code, r²SCAN single point (20 atoms, 36 k-points): 7 s on 4 vCPUs (AMD EPYC 9R45).", "Our DFT code, HSE06 single point with band energies (20 atoms, 24 k-points, bands at 5 k-points): 2.0 min on 16 vCPUs (AMD EPYC).", "Our DFT code, r²SCAN single point with band energies (20 atoms, 64 k-points, bands at 4 k-points): 17 s on 4 vCPUs (AMD EPYC).", "Our DFT code, r²SCAN DFPT Γ-point phonons, permittivity and Born charges with their ground state (20 atoms, 36 k-points, further k-points of its own for the field's response): 66 s on 16 vCPUs (AMD EPYC).", "pydefect, finite-size charge corrections, 23 runs: 2 to 3 s each on 4 vCPUs, summing to 55 s.", "Its runs, timed or not, include those on the perfect crystal, and any on an element, but not those behind its hull of competing phases."]}}